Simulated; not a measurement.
{"formula": "Ba2AgCuS2F2", "space_group": "P-4m2", "property": "second-order optical susceptibility", "method": {"name": "r²SCAN perturbation theory to third order, for the electrons at low frequency with the ions held", "program": "The DFT code, with our own scripts for the figures over directions", "known_error": "In our tests on 17 crystals with gaps over 1.5 eV in r²SCAN, a main entry was typically 15% from the one measured with infrared light and at worst 3 times it, in NaNO₂, and small entries were far rougher."}, "notes": ["The response has local fields but no excitons, and keeps r²SCAN's own gap, which is about 1.9 eV on its k-mesh, though a mesh can miss the band edges.", "d is half of χ⁽²⁾, in Voigt's notation with x, y and z along a, b and c. Symmetry, and Kleinman's at low frequency, gives the entries that aren't listed, and all change sign in the inverted crystal.", "A powder's d is Kurtz and Perry's root mean square over orientations, which ignores phase matching. The largest d is a size, without its sign.", "Miller's ratio is the powder's d over the cube of the mean linear susceptibility.", "Copper's filled 3d levels lie too high in r²SCAN, which often makes the gap far too narrow, so the electrons' response may be several times too large.", "The remaining notes are on the crystal's structure and ground state.", "r²SCAN puts Cu's and Ag's filled d levels too high, so such a compound's gap is typically 0.6 to 1.1 eV too narrow, and can close."], "caution": "Some of these results are doubtful; see the notes after them.", "values": {"powder_d_pm_per_V": 0.44, "largest_d_with_pump_and_harmonic_polarised_alike_pm_per_V": 0.6, "light_polarised_for_that_d": "at θ = 55° from z and φ = 0° from x", "d_pm_per_V": {"d31": 0.52}, "refractive_indices_for_light_polarised": {"across c": 2.286, "along c": 2.008}, "miller_ratio_pm_per_V": 0.008}, "structure": {"cell": {"a": 4.184, "c": 9.2}, "sites": [["Ag", "1a", 0, 0, 0], ["Ba", "2g", 0, 0.5, 0.3279], ["Cu", "1b", 0.5, 0.5, 0], ["S", "2g", 0, 0.5, 0.8383], ["F", "1c", 0.5, 0.5, 0.5], ["F", "1d", 0, 0, 0.5]], "relaxed_in": "r²SCAN", "starting_structure": "a calculated one from the Open Quantum Materials Database"}, "ground_state": {"method": "r²SCAN", "program": "dft", "energy_above_hull_meV_per_atom": 32, "magnetic_order": "none"}, "notes_on_the_results": {"notes": ["A vibration at Γ is imaginary, at 60i cm⁻¹, so in r²SCAN the crystal would distort, unless zero-point motion or heat holds it. The values are for the structure as it stands."]}, "run_times": {"this_property": ["r²SCAN DFPT Raman tensors and χ⁽²⁾ with their ground state (8 atoms, 108 k-points, further k-points of its own for the field's response): 1.8 min on 16 vCPUs (AMD EPYC)."]}}